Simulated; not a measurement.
{"formula": "ZnSnSbP", "space_group": "Cc", "property": "electric field gradients and quadrupole couplings", "method": {"name": "r²SCAN+rVV10", "program": "dft", "known_error": "In our tests on 74 crystals, 83 quadrupole couplings of various elements lay typically 10% from the measured ones, and within 25% four times in five, though small ones can be far off."}, "notes": ["The gradients are for atoms at rest. Vzz is the tensor's principal value of largest size. A coupling is the size of eQVzz/h, for the isotope's tabulated quadrupole moment Q (Stone, IAEA, INDC(NDS)-0833, 2021).", "Spin–orbit coupling is left out, which can move the gradients at and beside Sn and Sb. In our tests it moved some heavy elements' by next to nothing, and Bi's in Bi₂Se₃ by over half.", "The remaining notes are on the crystal's structure and ground state.", "Without spin–orbit coupling, a narrow gap in r²SCAN+rVV10 of a compound of Sb, Te, Hg or Tl can be too wide as well as too narrow."], "structure": {"cell": {"a": 8.429, "b": 8.43, "c": 7.268, "beta": 125.34}, "sites": [["Zn", "4a", 0, 0.1494, 0], ["Sn", "4a", 0.0377, 0.3885, 0.5006], ["Sb", "4a", 0.1315, 0.1097, 0.7513], ["P", "4a", 0.1564, 0.3652, 0.2498]], "relaxed_in": "r²SCAN+rVV10", "starting_structure": "a calculated one from the Open Quantum Materials Database"}, "values": {"sites": {"Zn": {"Vzz_1e21_V_per_m2": -3.08, "asymmetry": 0.65, "isotope": "67Zn", "quadrupole_coupling_size_MHz": 9.1, "highest_NQR_line_MHz": 2.55}, "Sn": {"Vzz_1e21_V_per_m2": -1.83, "asymmetry": 0.66}, "Sb": {"Vzz_1e21_V_per_m2": -27.6, "asymmetry": 0.54, "Vzz_axis": "at 36° to its shortest bond (to Zn)", "isotope": "121Sb", "quadrupole_coupling_size_MHz": 363, "highest_NQR_line_MHz": 104}, "P": {"Vzz_1e21_V_per_m2": -6.13, "asymmetry": 0.78}}}, "ground_state": {"method": "r²SCAN+rVV10", "program": "dft", "energy_above_hull_meV_per_atom": 24, "magnetic_order": "none"}, "notes_on_the_results": {"notes": ["By Löwdin's projections, Sb's p orbital along the axis of Vzz holds 1.56 electrons, and the two across it 1.13 each on average. These counts move charge from anions to cations, so they compare only between sites with like neighbours, and to about 0.03 electron. In our tests such counts followed large changes of a gradient, but not always those of about 10%."]}, "run_times": {"this_property": ["r²SCAN+rVV10 single point with electric field gradients (8 atoms, 200 k-points): 25 s on 4 vCPUs (AMD EPYC).", "r²SCAN+rVV10 single point (8 atoms, 200 k-points): 32 s on 4 vCPUs (AMD EPYC).", "Together these used 3.8 vCPU-minutes."]}}